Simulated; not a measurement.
{"formula": "CuTi2(PO4)3", "space_group": "R-3c", "property": "core-level binding energy in X-ray photoemission", "of": {"line": "O 1s"}, "method": {"name": "HSE06 without the valence electrons' spin–orbit coupling, with a core electron taken out of one atom in a supercell of 36 atoms, and the valence electrons relaxed (ΔSCF)", "program": "dft", "known_error": "In our tests without moments, this calculation in HSE06 missed 25 measured lines of B to Ti by 0.45 eV on average, mostly on the low side."}, "notes": ["The hole leaves the supercell charged. The DFT code adds 0.59 eV for its periodic images, with the electrons' permittivity of 4.1 to 5.9 that it gives in r²SCAN.", "Counted from the valence band's top, an energy tells as much of that top as of the atom's charge, and a spectrum that is counted from the Fermi level would lie higher.", "The sites of O are numbered as the structure lists them, and a value without a site is the mean over its atoms.", "The energies are the calculation's own, with no measured line to set their scale. In the supercell, the DFT code's search for a lower state of the electrons was off. Satellites, vibrations and surfaces are left out.", "The remaining notes are on the crystal's structure and ground state.", "r²SCAN binds monovalent Cu in oxides too weakly against divalent Cu and the metal, by about 0.1 eV for each Cu atom in our test against measurement. So it makes Cu₂O unstable against CuO and Cu, though the real one is stable.", "r²SCAN puts Cu's and Ag's filled d levels too high, so such a compound's gap is typically 0.8 to 1.5 eV too narrow, and can close."], "structure": {"cell": {"a": 8.572, "c": 20.879}, "sites": [["Cu", "6b", 0, 0, 0], ["Ti", "12c", 0, 0, 0.1407], ["P", "18e", 0.2891, 0, 0.25], ["O", "36f", 0.0026, 0.1885, 0.19], ["O", "36f", 0.024, 0.1892, 0.9194]], "relaxed_in": "r²SCAN", "starting_structure": "a calculated one from the Materials Project"}, "values": {"binding_energy_from_the_valence_band_top_eV": 529.63, "binding_energy_from_the_valence_band_top_by_site_eV": {"O1": 529.61, "O2": 529.66}, "counted_from": "the valence band's top"}, "ground_state": {"method": "r²SCAN", "program": "dft", "energy_above_hull_meV_per_atom": 13, "magnetic_order": "none"}, "notes_on_the_results": {"notes": ["The same calculation in plain r²SCAN gives a mean of 531.29 eV. Part of that difference is the core's own, and alike in all of the element's crystals."]}, "run_times": {"this_property": ["HSE06 single point (36 atoms, 16 k-points): 21 s on 16 vCPUs (AMD EPYC).", "r²SCAN DFPT permittivity and Born charges with their ground state (36 atoms, 4×4×4 k-mesh, further k-points of its own for the field's response): 53 s on 16 vCPUs (AMD EPYC).", "pydefect, image-charge correction: 1 s on 4 vCPUs (Intel Xeon).", "HSE06 ΔSCF core-level binding energy from a ground state and a spin-polarised core-hole run, 2 runs (36 atoms, 16 k-points): 12 to 14 min each on 16 vCPUs (AMD EPYC).", "r²SCAN single point (36 atoms, 16 k-points): 7 s on 4 vCPUs (Intel Xeon).", "r²SCAN ΔSCF core-level binding energy from a ground state and a spin-polarised core-hole run, 2 runs (36 atoms, 16 k-points): 49 to 51 s each on 16 vCPUs (AMD EPYC).", "Together these used 7.8 vCPU-hours."]}}